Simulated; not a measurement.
{"formula": "CuPO3", "space_group": "R-3", "property": "band gap under pressure", "method": {"name": "r²SCAN, from cells of slightly less and more volume with the shape and atoms relaxed, at 0 K", "program": "dft", "known_error": "In our tests of r²SCAN on nine mostly stiff crystals without moments, the gap's dE/d ln V was on average 1.0 eV from the measured one and its dE/dP 7 meV per GPa, though a soft crystal's error per GPa can be many times that."}, "notes": ["The remaining notes are on the crystal's structure and ground state.", "r²SCAN binds monovalent Cu in oxides too weakly against divalent Cu and the metal, by about 0.1 eV for each Cu atom in our test against measurement. So it makes Cu₂O unstable against CuO and Cu, though the real one is stable.", "r²SCAN puts Cu's and Ag's filled d levels too high, so such a compound's gap is typically 0.8 to 1.5 eV too narrow, and can close."], "caution": "Some of these results are doubtful; see the notes after them.", "structure": {"cell": {"a": 16.669, "c": 5.745}, "sites": [["Cu", "18f", -0.0236, 0.3872, -0.0188], ["P", "18f", 0.0514, 0.2005, -0.0112], ["O", "18f", 0.0406, 0.2406, 0.7676], ["O", "18f", 0.0423, 0.8881, 0.9282], ["O", "18f", 0.0919, 0.2614, 0.1968]], "relaxed_in": "r²SCAN", "starting_structure": "a calculated one from the Materials Project"}, "values": {"gap_slope_with_pressure_meV_per_GPa": null, "gap_slope_with_log_volume_eV": null, "least_direct_gap_slope_with_log_volume_eV": 2.4, "hydrostatic_bulk_modulus_GPa": 17.0}, "ground_state": {"method": "r²SCAN", "program": "dft", "energy_above_hull_meV_per_atom": 73, "band_gap_eV": 2.24, "magnetic_order": "none"}, "notes_on_the_results": {"notes": ["With 2% less and more volume (steps of 0.02 in ln V), and the shape and atoms relaxed, the pressure changes by +0.33 and −0.35 GPa, which is a bulk modulus of 17.0 GPa. Each 1% of volume changes a by −0.10% and c by 1.20%.", "The r²SCAN gap changes by −29 meV when squeezed and by +19 meV when stretched. Those make no single slope, as the top of the valence bands moves to another k-point when squeezed. The squeezed side alone gives a dE/d ln V of 1.43 eV and the stretched side 0.95, and neither counts as a result.", "The least direct gap changes by −48 meV when squeezed and by +48 meV when stretched, so its dE/d ln V is 2.40 eV and its dE/dP is −141.5 meV per GPa.", "Its elastic constants didn't settle whether the structure is mechanically stable, and these results are for it with its symmetry kept.", "The remaining notes are on the crystal's structure and ground state.", "The crystal's relaxation moved far from the starting structure."]}, "run_times": {"this_property": ["r²SCAN relaxation in a fixed cell, 5 runs (30 atoms, 112 k-points): from 30 s (2 steps) to 1.8 min (7 steps) on 16 vCPUs (Intel Xeon), summing to 5.6 min.", "r²SCAN single point with band energies, 3 runs (30 atoms, 28 k-points, bands at 33 k-points): 15 to 18 s each on 16 vCPUs (Intel Xeon), summing to 50 s.", "Together these used 1.7 vCPU-hours."]}}